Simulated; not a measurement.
{"conductor": "Ni2Si (δ phase)", "space_group": "Pnma (62)", "shape": "a free-standing (010) film", "atoms_in_the_bare_cut's_repeat": "Ni8Si4", "nominal_thickness_nm_at_r²SCAN's_lattice": 0.37, "series": ["The (010) films of Ni2Si (δ phase)"], "about": "The ballistic conductance counts the channels that are open along the current, with the atoms at rest. It's the most that this perfect periodic structure could pass, with ideal contacts, and isn't a resistivity: a real line conducts far less once it's longer than a mean free path, and roughness can scatter its surface's states most.", "method": "Plane-wave PAW DFT in VASP, in r²SCAN, PBEsol and RPBE, at 450 eV, with the datasets Si and Ni, about 15 Å of vacuum and no dipole correction. The structure is r²SCAN's, and in PBEsol and RPBE it's scaled evenly to that method's own bulk volume, without being relaxed again. The self-consistent run, which gives the work function, has a Gaussian smearing of 0.06 eV, and k-points that span 60 Å or more. In its fixed potential we took the bands and their slopes at 630 k-points in r²SCAN, on a mesh that is 3 times as fine near the Fermi level. Our own script then continued each level linearly across its cell of that mesh, found the chemical potential at 300 K, and averaged the number of open channels over the electrons' energies. The bulk's values are calculated likewise, along the same direction. The nominal thickness is that of a layer that holds the conductor's atoms at the bulk's mean volume for an atom. The excess energy is at 0 K, over as much of the bulk crystal as its atoms make. 1 fΩ m² is 10⁻¹⁵ Ω m², and one quantum is 77.5 µS.", "structure_found_by": "It's a flat cut through the crystal. It keeps r²SCAN's bulk lattice along its plane, in the shortest repeat. PBEsol relaxed all its atoms, both as cut and from a shaken start with no symmetry. The shaken one ended no lower, to within 5 meV, so r²SCAN then relaxed the other. Longer repeats and other packings weren't searched, so it needn't be the lowest form, and a real film might reconstruct or break up. r²SCAN's relaxation has 0.1 eV of smearing, and k-points that span 40 Å or more. With those it also tried a start with parallel moments and one with mixed signs. No moment of 0.1 μB stayed that lowers the cell by 3 meV, so the final runs start with no spin.", "tests": "Our sums gave free electrons' exact conductance within 1% in one, two and three dimensions, but they can miscount at a node or a small gap, usually upwards, unless the mesh there is very fine. Several metals' bulk conductances are within about 1% of those that a second code, our DFT code, gave by another method, and CoSi's and CuAl2's within 3%. A finer mesh moved most tested bulks' by at most about 1%. In seven films, of Cu, Ru, Mo, NiAl, MoP, CoSi and NbAs, a cutoff of 600 eV, 5 Å more vacuum, denser k-points or a finer mesh for the bands moved r²SCAN's conductance by at most 1.1%, its excess energy by 0.4% and its work function by 0.03 eV (0.7%). ", "lab_check": "The conductance hasn't been checked against measurements. The work functions missed our check, on 24 clean faces of ten elements, in films of 1.5 nm or more, against Derry, Kern and Worth's recommended values (as arXiv:1902.07811 quotes them). On average r²SCAN's were 0.28 eV (5.9%) off, PBEsol's 0.20 eV (4.2%) and RPBE's 0.41 eV (8.7%), mostly too low, where our mark was 5%. Their changes between faces were 38 to 43% off, against a mark of 35%, though about 89% had the right sign.", "results": {"r²SCAN": {"ballistic_conductance_along": {"[100]": {"in_quanta_of_2e2_over_h_per_nm_of_width": 7.14, "per_area_of_the_cross_section_per_fOhm_m2": 1.5, "the_bulk's_per_fOhm_m2": 0.68, "over_the_bulk's": 2.2, "quanta_with_the_chemical_potential_shifted_by_eV": {"-0.2": 6.06, "-0.1": 6.6, "+0.1": 7.13, "+0.2": 5.95}, "conductivity_over_the_bulk's_if_all_states_had_one_lifetime": 1.81}, "[001]": {"in_quanta_of_2e2_over_h_per_nm_of_width": 5.09, "per_area_of_the_cross_section_per_fOhm_m2": 1.07, "the_bulk's_per_fOhm_m2": 0.604, "over_the_bulk's": 1.76, "quanta_with_the_chemical_potential_shifted_by_eV": {"-0.2": 5.12, "-0.1": 4.86, "+0.1": 5.11, "+0.2": 4.32}, "conductivity_over_the_bulk's_if_all_states_had_one_lifetime": 1.42}}, "density_of_states_at_the_chemical_potential_per_eV_and_atom_of_the_conductor": 0.936, "the_bulk's_density_of_states": 0.499, "work_function_eV": 4.83, "excess_energy_eV_per_atom": 0.768, "excess_energy_per_nominal_surface_J_m2": 2.14}, "PBEsol": {"lengths_scaled_by": 0.9987, "ballistic_conductance_along": {"[100]": {"in_quanta_of_2e2_over_h_per_nm_of_width": 7.21, "per_area_of_the_cross_section_per_fOhm_m2": 1.51, "the_bulk's_per_fOhm_m2": 0.686, "over_the_bulk's": 2.2, "quanta_with_the_chemical_potential_shifted_by_eV": {"-0.2": 5.89, "-0.1": 6.54, "+0.1": 7.31, "+0.2": 6.01}, "conductivity_over_the_bulk's_if_all_states_had_one_lifetime": 1.87}, "[001]": {"in_quanta_of_2e2_over_h_per_nm_of_width": 5.14, "per_area_of_the_cross_section_per_fOhm_m2": 1.08, "the_bulk's_per_fOhm_m2": 0.612, "over_the_bulk's": 1.76, "quanta_with_the_chemical_potential_shifted_by_eV": {"-0.2": 5.05, "-0.1": 4.92, "+0.1": 5.15, "+0.2": 4.36}, "conductivity_over_the_bulk's_if_all_states_had_one_lifetime": 1.46}}, "density_of_states_at_the_chemical_potential_per_eV_and_atom_of_the_conductor": 0.957, "the_bulk's_density_of_states": 0.523, "work_function_eV": 4.89, "excess_energy_eV_per_atom": 0.801, "excess_energy_per_nominal_surface_J_m2": 2.23}, "RPBE": {"lengths_scaled_by": 1.0194, "ballistic_conductance_along": {"[100]": {"in_quanta_of_2e2_over_h_per_nm_of_width": 7.03, "per_area_of_the_cross_section_per_fOhm_m2": 1.44, "the_bulk's_per_fOhm_m2": 0.659, "over_the_bulk's": 2.19, "quanta_with_the_chemical_potential_shifted_by_eV": {"-0.2": 5.52, "-0.1": 6.25, "+0.1": 6.84, "+0.2": 5.55}, "conductivity_over_the_bulk's_if_all_states_had_one_lifetime": 1.84}, "[001]": {"in_quanta_of_2e2_over_h_per_nm_of_width": 5.01, "per_area_of_the_cross_section_per_fOhm_m2": 1.03, "the_bulk's_per_fOhm_m2": 0.589, "over_the_bulk's": 1.75, "quanta_with_the_chemical_potential_shifted_by_eV": {"-0.2": 4.89, "-0.1": 4.86, "+0.1": 4.92, "+0.2": 4.31}, "conductivity_over_the_bulk's_if_all_states_had_one_lifetime": 1.47}}, "density_of_states_at_the_chemical_potential_per_eV_and_atom_of_the_conductor": 1.06, "the_bulk's_density_of_states": 0.561, "work_function_eV": 4.61, "excess_energy_eV_per_atom": 0.636, "excess_energy_per_nominal_surface_J_m2": 1.7}}, "agreement_on_the_conductance_per_area": {"[100]": {"range_across_methods_as_percent_of_their_mean": 5, "it_is": "above the bulk's in every method"}, "[001]": {"range_across_methods_as_percent_of_their_mean": 5, "it_is": "above the bulk's in every method"}}, "inside_the_film": {"about": "In r²SCAN. The shares of the conductance along [100] weigh each state by its projections on the atoms' spheres, which favour d orbitals.", "layers": 2, "spacings_of_the_top_layers_in_the_bulk_and_here_A": [[1.849, 1.814]], "percent_of_the_conductance_by_layer_from_the_top": [["Ni4Si2", 50.0], ["Ni4Si2", 50.0]]}, "structure_in_r²SCAN": {"repeat_A": [[4.9354, 0.0, 0.0], [0.0, 7.0085, 0.0]], "currents'_directions": {"[100]": [1.0, 0.0, 0.0], "[001]": [0.0, -1.0, 0.0]}, "atoms_A": [["Ni", 8.638, 0.743, 7.245], ["Ni", 6.17, 2.762, 7.245], ["Ni", 7.404, 5.26, 7.679], ["Ni", 4.937, 5.253, 7.679], ["Si", 8.634, 3.143, 7.554], ["Si", 6.166, 0.362, 7.554], ["Ni", 6.168, -0.743, 9.555], ["Ni", 3.7, 4.247, 9.555], ["Ni", 7.402, 1.749, 9.121], ["Ni", 4.934, 1.755, 9.121], ["Si", 6.172, 3.866, 9.246], ["Si", 3.704, -0.362, 9.246]]}, "run_times": ["r²SCAN relaxation of a bulk crystal, in VASP, 2 runs (12 atoms): 238 to 908 s each on 16 vCPUs (AMD EPYC, Intel Xeon).", "r²SCAN bands of a bulk crystal, in VASP (12 atoms): 1,450 s on 32 vCPUs (AMD EPYC).", "PBEsol relaxation of a bulk crystal, in VASP, 2 runs (12 atoms): 142 to 375 s each on 16 vCPUs (AMD EPYC, Intel Xeon).", "PBEsol bands of a bulk crystal, in VASP (12 atoms): 444 s on 32 vCPUs (AMD EPYC).", "RPBE relaxation of a bulk crystal, in VASP, which ended unfinished (12 atoms): 739 s on 16 vCPUs (Intel Xeon).", "RPBE relaxation of a bulk crystal, in VASP (12 atoms): 558 s on 16 vCPUs (AMD EPYC).", "RPBE bands of a bulk crystal, in VASP (12 atoms): 867 s on 32 vCPUs (AMD EPYC).", "PBEsol relaxation of a film, in VASP, 2 runs (12 atoms): 633 to 1,301 s each on 16 vCPUs (AMD EPYC, Intel Xeon).", "r²SCAN relaxation of a film, in VASP (12 atoms): 239 s on 16 vCPUs (Intel Xeon).", "r²SCAN single point of a film, in VASP, 2 runs (12 atoms): 1,059 to 1,525 s each on 16 vCPUs (AMD EPYC, Intel Xeon).", "r²SCAN bands of a film, in VASP (12 atoms): 4,882 s on 16 vCPUs (AMD EPYC).", "r²SCAN single point of a bulk crystal, in VASP (12 atoms): 1,104 s on 16 vCPUs (AMD EPYC).", "PBEsol bands of a film, in VASP (12 atoms): 2,229 s on 16 vCPUs (AMD EPYC).", "PBEsol single point of a bulk crystal, in VASP (12 atoms): 334 s on 16 vCPUs (AMD EPYC).", "RPBE bands of a film, in VASP (12 atoms): 2,631 s on 16 vCPUs (Intel Xeon).", "RPBE single point of a bulk crystal, in VASP (12 atoms): 287 s on 16 vCPUs (AMD EPYC)."]}